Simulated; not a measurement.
{"formula": "Na2Cu2NpTe4", "space_group": "P-1", "property": "Bader charges", "method": {"name": "r²SCAN+rVV10, with Bader's analysis of the density", "program": "our DFT code", "known_error": "In our tests on over 100 crystals, our DFT code's and VASP's mean charges of an element differed by 0.01 e in the median, and by about 0.3 e at most, in perchlorates, where our DFT code's match a calculation with all the electrons."}, "notes": ["Sites are numbered by element in the order of the structure's list, and are given only where an element's atoms differ by 0.05 e or more.", "A Bader charge is not an oxidation state: in a salt it's usually smaller, and in an alloy it also counts how the atoms share the space.", "Our own script averages the atoms' charges, and gives any maximum of the density on a bond between two like atoms of a non-metal or metalloid to those atoms.", "The values leave out spin–orbit coupling.", "The remaining notes are on the crystal's structure and ground state.", "A partly filled 5f shell has several states in r²SCAN, and a calculation can end in one that is up to 0.1 eV per atom above the lowest, with another gap and another ranking of the magnetic orders. An order of the 5f electrons can distort a crystal far more here than it really does: in our tests it strained a cubic one by 3.5%.", "The ground state's moments on neptunium are the spins alone, without the orbital moments that spin–orbit coupling brings. The real moments on neptunium, and their order, may be quite different, or they may vanish.", "r²SCAN+rVV10 can choose the wrong magnetic order, or give one to a crystal that really has none."], "caution": "The crystal's structure or ground state is in some doubt; see the notes after the results.", "values": {"mean_charges_e": {"Na": 0.86, "Cu": 0.18, "Np": 1.65, "Te": -0.93}, "charges_of_unlike_sites_e": {"Te1": -0.85, "Te2": -1.01}, "mean_basin_volumes_Å3": {"Na": 10.6, "Cu": 15.6, "Np": 21.6, "Te": 42.4}}, "structure": {"cell": {"a": 4.288, "b": 7.871, "c": 8.105, "alpha": 112.48, "beta": 95, "gamma": 101.51}, "sites": [["Na", "2i", 0.1704, 0.2712, 0.5522], ["Cu", "2i", 0.3689, 0.6357, 0.0068], ["Np", "1a", 0, 0, 0], ["Te", "2i", 0.1896, 0.4299, 0.201], ["Te", "2i", 0.4623, 0.0207, 0.7401]], "relaxed_in": "r²SCAN+rVV10", "starting_structure": "a calculated one from the Alexandria database"}, "ground_state": {"method": "r²SCAN+rVV10", "program": "our DFT code", "energy_above_hull_meV_per_atom": 21, "magnetic_order": "antiferromagnetic"}, "notes_on_the_results": {"notes": ["The remaining notes are on the crystal's structure and ground state.", "The crystal's relaxation began in space group C2/m with 9 atoms in the primitive cell, and didn't keep that symmetry.", "The ground state's band edges weren't searched for again with spin–orbit coupling, so its gap with that may be too wide.", "In r²SCAN+rVV10, a gap as narrow as this crystal's is often half the real one, or less."]}, "run_times": {"this_property": ["Our DFT code, r²SCAN+rVV10 single point with Bader charges (18 atoms, 240 k-points, spin-polarised): 9.7 min on 16 vCPUs (Intel Xeon)."]}}